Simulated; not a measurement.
{"formula": "YRh4In3", "space_group": "R-3m", "property": "relaxed structure and formation energy", "method": {"name": "r²SCAN", "program": "dft", "known_error": "On alloys and other crystals with few anions or none in our tests, it missed measured formation enthalpies by 0.05 eV per atom and volumes by 1.5% on average. Its competing phases and elements may have used one too. Put on one zero, their energies agreed within 0.13 meV per atom in nine of ten, but about one magnetic run in fifty ended in another state."}, "notes": ["A learned potential took the relaxation's first steps, and DFT finished it. No distortion of lower symmetry was looked for, except any that an order of spins or orbitals brings, so the crystal may be unstable against one.", "The hull is built from a list of measured and predicted phases of these elements, in the same method. Most of those were relaxed by a learned potential and then loosely by DFT, which in a few left the potential's cell as it was.", "In our tests the cohesive energies of 22 transition metals missed by 0.4 eV per atom on average, and a compound carries its elements' errors in proportion.", "The states at the Fermi level are averaged over about 0.1 eV.", "A label such as Rh1 counts that element's sites, in the structure's order.", "The formation energy is relative to hcp Y (ferromagnetic in r²SCAN, unlike the real metal; the moments lower it by about 40 meV per atom), fcc Rh and tetragonal In."], "values": {"formation_energy_eV_per_atom": -0.672, "energy_above_hull_meV_per_atom": 12, "cohesive_energy_eV_per_atom": 4.81, "band_gap_eV": 0.0, "states_at_fermi_level_per_eV_per_atom": 0.43, "unenhanced_sommerfeld_coefficient_mJ_per_K2_per_mol_of_atoms": 1.0, "density_g_per_cm3": 10.2, "volume_Å3_per_atom": 17.2, "magnetic_order": "none", "dimensions_of_bonding": 3, "is_polar": false, "nearest_neighbours_Å": {"Rh–In": 2.7, "Y–Rh": 2.86}, "neighbours": {"Y": "8 Rh (6 at 2.86 and 2 at 2.87 Å) and 6 In at 3.24 Å", "Rh1": "7 In (1 at 2.77, 3 at 2.80 and 3 at 2.85 Å), 1 Y at 2.87 Å and 6 Rh (3 at 3.18 and 3 at 3.23 Å)", "Rh2": "5 In (1 at 2.70, 3 at 2.78 and 1 at 2.90 Å), 3 Y at 2.86 Å and 3 Rh at 3.23 Å", "In1": "8 Rh (2 at 2.70 and 6 at 2.80 Å) and 6 In at 3.26 Å", "In2": "8 Rh at 2.77 to 2.90 Å, 3 Y at 3.24 Å and 3 In at 3.26 Å"}, "lowest_mixture_of_other_formulas": [{"formula": "YRh6In5", "space_group": "Cmmm", "share_of_atoms": 0.75, "formation_energy_eV_per_atom": -0.625, "structure_is_from": "Alexandria"}, {"formula": "YRh2In", "space_group": "Fm-3m", "share_of_atoms": 0.25, "formation_energy_eV_per_atom": -0.81, "structure_is_from": "the Materials Project"}], "energy_above_that_mixture_meV_per_atom": -1}, "structure": {"cell": {"a": 4.604, "c": 22.492}, "sites": [["Y", "3a", 0, 0, 0], ["Rh", "6c", 0, 0, 0.1278], ["Rh", "6c", 0, 0, 0.3798], ["In", "3b", 0, 0, 0.5], ["In", "6c", 0, 0, 0.2507]], "relaxed_in": "r²SCAN", "before_relaxation": {"source": "a calculated one from the Alexandria database", "space_group": "R-3m", "cell": {"a": 4.648, "c": 22.661}, "sites": [["Y", "3a", 0, 0, 0], ["Rh", "6c", 0, 0, 0.1277], ["Rh", "6c", 0, 0, 0.3798], ["In", "3b", 0, 0, 0.5], ["In", "6c", 0, 0, 0.251]]}}, "notes_on_the_results": {"notes": ["The crystal lies 12 meV per atom above another structure of this formula, one built by analogy with a form of HoRh₄In₃, in space group P4/mmm. That structure has a formation energy of −0.684 eV per atom and 17.2 Å³ per atom, and is listed with 8 atoms in its primitive cell. On its own mesh of k-points, that structure's gap is zero in r²SCAN.", "The relaxed crystal is itself among the listed phases, one from Alexandria.", "No lower state came from starting with parallel spins. The first, coarse run had moments, which died in the relaxation."]}, "run_times": {"relaxation_and_ground_state": ["The learned potential PET-MAD, first guess at the structure, which DFT may not use (8 atoms): 7 s on 4 vCPUs (AMD EPYC).", "r²SCAN single point, 5 runs (8 atoms): from 9 s (256 k-points, light settings) to 20 s (864 k-points) on 4 vCPUs (AMD EPYC), summing to 68 s.", "r²SCAN relaxation, 2 runs (8 atoms, 256 k-points, spin-polarised, 5 steps): 10 to 11 s each on 16 vCPUs (AMD EPYC).", "r²SCAN single point with band energies (8 atoms, 392 k-points, bands at 154 k-points): 23 s on 4 vCPUs (AMD EPYC).", "Together these used 12 vCPU-minutes."]}}